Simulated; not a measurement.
{"formula": "SrLaCuTe3", "space_group": "Cmcm", "property": "dielectric response", "method": {"name": "r²SCAN perturbation theory for the field, and r²SCAN+rVV10 finite displacements for the vibrations, at 0 K", "program": "dft", "known_error": "In our tests against measurements, in r²SCAN, electronic permittivities over 5, in transition metals' compounds, were typically 16% too high (12 crystals), and static ones under 20 in those compounds were 13% off (10, mostly measured at room temperature)."}, "notes": ["In our tests on crystals that have gaps under 1.5 eV and no Pb or Bi, the electronic permittivity was up to 40% off.", "Our six compounds of Cu had electronic permittivities 15 to 38% too high.", "The indices and the reflectance, at normal incidence, hold well below the gap and above the vibrations, and the polarisability is by Clausius and Mossotti's relation. A single permittivity is a mean over directions, and the single index and the reflectance follow from the mean electronic permittivity. The principal indices are listed lowest first, and the birefringence is their spread.", "Tensors have x along a and y in the plane of a and b, and a Born tensor is that of the atom at its site's listed position, with a row for each direction of the field. An element's sites are numbered in the structure's order.", "The listed frequencies are harmonic, at Γ and transverse, with each degenerate set given once. Stability away from Γ wasn't calculated.", "The values leave out spin–orbit coupling.", "The remaining notes are on the crystal's structure and ground state.", "r²SCAN+rVV10 puts Cu's and Ag's filled d levels too high, so such a compound's gap is typically 0.6 to 1.1 eV too narrow, and can close.", "With spin–orbit coupling a gap in r²SCAN+rVV10 is usually too narrow, so it needn't be nearer the real one than the gap without."], "caution": "Some of these results are doubtful; see the notes after them.", "values": {"static_permittivity": 15.3, "electronic_permittivity": 7.9, "ionic_permittivity": 7.41, "refractive_index": 2.81, "principal_refractive_indices": [2.705, 2.852, 2.871], "birefringence": 0.166, "reflectance_below_the_gap": 0.226, "electronic_polarisability_Å3_per_formula_unit": 31.5, "static_permittivity_tensor": [[14.7, 0, 0], [0, 13.5, 0], [0, 0, 17.7]], "electronic_permittivity_tensor": [[8.13, 0, 0], [0, 7.32, 0], [0, 0, 8.24]], "born_charges_e": [{"site": "Sr", "mean": 2.84, "tensor": [[2.76, 0, 0], [0, 3.29, 0], [0, 0, 2.47]]}, {"site": "La", "mean": 3.88, "tensor": [[4.37, 0, 0], [0, 2.52, 0.49], [0, 0.69, 4.75]]}, {"site": "Cu", "mean": 0.5, "tensor": [[0.63, 0, 0], [0, 0.5, 0], [0, 0, 0.38]]}, {"site": "Te1", "mean": -2.45, "tensor": [[-2.09, 0, 0], [0, -2.03, 0], [0, 0, -3.22]]}, {"site": "Te2", "mean": -2.39, "tensor": [[-2.83, 0, 0], [0, -2.14, 0.35], [0, 0.61, -2.19]]}], "infrared_active_frequencies_cm-1": [31, 57, 61, 67, 94, 95, 95, 110, 111, 126, 127, 128, 145, 148, 151, 158], "permittivity_that_each_adds": [0.49, 0.11, 0.73, 0.66, 0.31, 0.51, 0.03, 0.0, 0.32, 0.45, 2.05, 0.69, 0.7, 0.03, 0.13, 0.19], "other_optical_frequencies_cm-1": [47, 47, 48, 56, 78, 81, 84, 101, 107, 117, 120, 122, 123, 126, 137, 141, 144], "highest_polar_longitudinal_frequency_cm-1": 175}, "structure": {"cell": {"a": 4.43, "b": 14.425, "c": 11.858}, "sites": [["Sr", "4c", 0, 0.2481, 0.25], ["La", "4a", 0, 0, 0], ["Cu", "4c", 0, 0.5302, 0.25], ["Te", "4c", 0, 0.9219, 0.25], ["Te", "8f", 0, 0.3545, 0.5773]], "relaxed_in": "r²SCAN+rVV10", "starting_structure": "a calculated one from the Open Quantum Materials Database"}, "ground_state": {"method": "r²SCAN+rVV10", "program": "dft", "energy_above_hull_meV_per_atom": 39, "magnetic_order": "none"}, "notes_on_the_results": {"notes": ["The least direct gap is only 1.32 eV in r²SCAN+rVV10, whose gaps are usually too narrow, so the electronic permittivity and the figures that grow with it may be too large. In our tests r²SCAN's ε∞ was 7% above measurement in GaAs, but 29% in Cu₂O, whose band edge has d states.", "Of the 7.41 that the ions add to the mean permittivity, 2.05 comes from the vibration at 127 cm⁻¹ (kinetic energy 42% Te, 29% Sr and 26% La), 0.73 from that at 61 cm⁻¹ (55% Te, 23% La and 21% Cu) and 0.70 from that at 145 cm⁻¹ (51% Te and 41% La). The lowest vibration that adds 0.1 or more is at 31 cm⁻¹ (46% Te, 34% La and 20% Sr), and adds 0.49. The polar vibrations' mean frequency, weighted by what each adds and taken over inverse squares, is 76 cm⁻¹.", "The lowest optical vibration's kinetic energy is 46% Te, 34% La and 20% Sr, and the highest one's 62% La and 38% Te.", "The structure's symmetry forbids piezoelectricity."]}, "run_times": {"this_property": ["r²SCAN+rVV10 finite-difference Γ-point phonons with their ground state (12 atoms, 80 k-points): 2.0 min on 16 vCPUs (AMD EPYC).", "r²SCAN DFPT permittivity and Born charges with their ground state (12 atoms, 80 k-points, further k-points of its own for the field's response): 82 s on 16 vCPUs (AMD EPYC).", "Together these used 54 vCPU-minutes."]}}